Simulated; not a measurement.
{"formula": "CsB3O5", "space_group": "P2_12_12_1", "property": "relaxed structure and ground state", "method": {"name": "PBE", "program": "dft", "in_general": "The crystal is relaxed with density functional theory in a plane-wave PAW code, using PBE, a GGA functional, with spin. DFT starts from a learned potential's guess (PET-MAD or PET-OMat) where that lies near the starting structure, and from the starting structure too where the guess goes far. A few collinear magnetic orders are tried wherever a moment survives, and the relaxation keeps the starting symmetry unless such an order lowers it. All this is at 0 K, for perfectly ordered crystals, without zero-point energy, spin–orbit coupling, a Hubbard U or long-range dispersion forces."}, "structure": {"cell": {"a": 6.046, "b": 8.533, "c": 10.098}, "sites": [["Cs", "4a", 0.0044, 0.2349, 0.1382], ["B", "4a", 0.0297, 0.9292, 0.8031], ["B", "4a", 0.0582, 0.1495, 0.6409], ["B", "4a", 0.2441, 0.6271, 0.0343], ["O", "4a", 0.0585, 0.7727, 0.7825], ["O", "4a", 0.1016, 0.5632, 0.9445], ["O", "4a", 0.1277, 0.4831, 0.6053], ["O", "4a", 0.1566, 0.0336, 0.7325], ["O", "4a", 0.2399, 0.2167, 0.5613]], "relaxed_in": "PBE", "starting_structure": "a measured one from the Crystallography Open Database", "before_relaxation": {"space_group": "P2_12_12_1", "cell": {"a": 6.213, "b": 8.521, "c": 9.17}, "sites": [["Cs", "4a", 0.0196, 0.2412, 0.1293], ["B", "4a", 0.0288, 0.9247, 0.8051], ["B", "4a", 0.0755, 0.149, 0.6477], ["B", "4a", 0.2342, 0.629, 0.0306], ["O", "4a", 0.0376, 0.772, 0.7672], ["O", "4a", 0.0857, 0.5656, 0.9435], ["O", "4a", 0.127, 0.4786, 0.5974], ["O", "4a", 0.1679, 0.0306, 0.7449], ["O", "4a", 0.248, 0.2147, 0.5589]]}}, "values": {"volume_Å3_per_atom": 14.47, "density_g_per_cm3": 3.13, "formation_energy_eV_per_atom": -2.418, "band_gap_eV": 5.28, "least_direct_gap_eV": 5.36, "magnetic_order": "none"}, "measured": ["Measured at an unlisted temperature: a = 6.213 Å, b = 8.521 Å and c = 9.170 Å (Krogh-Moe, Acta Crystallographica B, 1974; COD 2105428). The relaxed volume is 7.3% larger. In the measured cell, the relaxed fractional coordinates put every atom within 0.20 Å of its measured place."], "notes_on_the_results": {"notes": ["Relaxed CsB₃O₅: space group P2_12_12_1, 36 atoms in the primitive cell, 14.47 Å³ per atom, 3.13 g/cm³", "Neighbours: Cs has 10 O at 3.02 to 3.92 Å [3 more O at 4.22 to 4.28 Å]. B1 and B3 have 3 O at 1.36 to 1.41 Å. B2 has 4 O (3 at 1.48 and 1 at 1.49 Å). O1 has 2 B at 1.36 and 1.48 Å (124° apart) and 1 Cs at 3.02 Å. O2 has 2 B at 1.36 and 1.49 Å (127° apart) and 2 Cs at 3.47 and 3.62 Å. O3 has 2 B at 1.40 and 1.41 Å (119° apart) and 3 Cs (1 at 3.29, 1 at 3.36 and 1 at 3.92 Å). O4 has 2 B at 1.38 and 1.48 Å (122° apart) and 2 Cs at 3.17 and 3.22 Å. O5 has 2 B at 1.36 and 1.48 Å (123° apart) and 1 Cs at 3.45 Å. The shortest Cs–B distance is 3.56 Å.", "Formation energy: −2.418 eV per atom, from bcc Cs (space group Im-3m), α-rhombohedral B (space group R-3m) and O₂ molecules.", "Magnetism: no moments survive from a start with parallel spins.", "Band gap (PBE): 5.28 eV, indirect, from a point near k = (0, 0.39, 0) to Γ. At their nearest, the two edges' k-points lie 0.29 Å⁻¹ apart. The least direct gap is 5.36 eV, at Γ. Here k is in the reciprocal axes of the conventional cell."]}, "run_times": {"this_calculation": ["The learned potential PET-MAD, first guess at the structure, which DFT may not use (36 atoms): 16 s on 4 vCPUs (Intel Xeon).", "PBE single point, 2 runs (36 atoms): 25 s (72 k-points) and 34 s (24 k-points, spin-polarised) on 4 vCPUs (AMD EPYC).", "PBE relaxation, 2 runs (36 atoms, 24 k-points): 8 s (2 steps) and 12 s (10 steps) on 16 vCPUs (AMD EPYC).", "PBE single point with band energies, 2 runs (36 atoms, 24 k-points): 9 s (bands at 16 k-points) and 13 s (bands at 47 k-points) on 16 vCPUs (AMD EPYC).", "PBE single point with band energies (36 atoms, 24 k-points, bands at 8 k-points): 13 s on 4 vCPUs (AMD EPYC).", "Together these used 17 vCPU-minutes."]}}